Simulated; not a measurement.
{"formula": "RbTlInCl6", "space_group": "P312", "property": "orbital make-up of the electronic states", "method": {"name": "r²SCAN+rVV10, with Löwdin's projections of the states", "program": "our DFT code", "known_error": "In our tests on 61 crystals, our DFT code and VASP agreed within 0.05 eV on a centre and 1 point on a share nine times in ten, but another choice of orbitals often changes a share by 10 to 60% of itself, and typically moves a centre by 0.1 eV, or by 0.3 for an early metal's d and 0.7 for a metal's p."}, "notes": ["Our DFT code projects the states on free atoms' orbitals, made orthogonal by Löwdin's method, and our own script averages over energy, so counts and shares are approximate.", "A shell's centre is the mean energy of the middle 80% of its filled states, over all its element's atoms, and its marks are the means around their 10% and 90% points. Its count includes its share of the bonds, so a formally empty shell has one too.", "Energies are from the valence-band top, and states are counted down to −17 eV. A shell may have gaps between its marks, so its centre is a mean and needn't be a level. Weight in a distant band can pull a mark far out, and the centre too.", "The shares of the highest filled and the lowest empty state are means over any states that are degenerate with them. Those within 0.3 eV can differ, since a flatter band nearby can outweigh that state.", "The rest of the states lies in shells that aren't named, such as most elements' outer s, or in no orbital, as between the atoms. Most metals' empty p shells aren't projected on, so their neighbours' counts and shares take in part of that weight.", "These states are calculated without spin–orbit coupling, which would split In 5p, Rb 4p and Tl 6p.", "The remaining notes are on the crystal's structure and ground state.", "r²SCAN+rVV10 can choose the wrong magnetic order, or give one to a crystal that really has none."], "caution": "The crystal's structure or ground state is in some doubt; see the notes after the results.", "values": {"filled_shells": {"Rb 4p": {"electrons_per_atom": 6.0, "centre_eV": -9.88, "lower_mark_eV": -9.9, "upper_mark_eV": -9.9}, "Tl 6s": {"electrons_per_atom": 1.5, "centre_eV": -4.44, "lower_mark_eV": -7.1, "upper_mark_eV": 0.0}, "Tl 6p": {"electrons_per_atom": 1.0, "centre_eV": null, "lower_mark_eV": null, "upper_mark_eV": -2.7}, "In 5s": {"electrons_per_atom": 0.8, "centre_eV": -7.34, "lower_mark_eV": -15.6, "upper_mark_eV": -5.6}, "In 5p": {"electrons_per_atom": 1.4, "centre_eV": null, "lower_mark_eV": null, "upper_mark_eV": -3.8}, "Cl 3p": {"electrons_per_atom": 5.5, "centre_eV": -2.74, "lower_mark_eV": -4.6, "upper_mark_eV": -1.9}}, "shares_within_0.3_eV_of_the_valence_band_top_percent": {"Cl 3p": 56, "Tl 6s": 41, "the rest": 3}, "shares_within_0.3_eV_of_the_conduction_band_bottom_percent": {"Cl 3p": 52, "Tl 6s": 44, "the rest": 3}, "shares_of_the_highest_filled_state_percent": {"Cl 3p": 57, "Tl 6s": 41, "the rest": 2}, "shares_of_the_lowest_empty_state_percent": {"Cl 3p": 51, "Tl 6s": 44, "the rest": 5}}, "structure": {"cell": {"a": 7.011, "c": 6.832}, "sites": [["Rb", "1a", 0, 0, 0], ["Tl", "1d", "1/3", "2/3", 0.5], ["In", "1f", "2/3", "1/3", 0.5], ["Cl", "6l", 0.386, 0.0318, 0.7189]], "relaxed_in": "r²SCAN+rVV10", "starting_structure": "a calculated one from the Alexandria database"}, "ground_state": {"method": "r²SCAN+rVV10", "program": "our DFT code", "energy_above_hull_meV_per_atom": 93, "magnetic_order": "antiferromagnetic"}, "notes_on_the_results": {"notes": ["Part of Tl 6p lies far down, among the s bands, which pull its lower mark down to −15.5 eV, and can pull its centre too, which comes out at −6.56 eV, so neither is given as a value.", "Part of In 5p lies far down, among the s bands, which pull its lower mark down to −15.2 eV, and can pull its centre too, which comes out at −8.42 eV, so neither is given as a value.", "The highest energy at which Rb 4p holds most of the states is −9.85 eV, and the next band begins 3.45 eV above that.", "The remaining notes are on the crystal's structure and ground state.", "In r²SCAN+rVV10, a gap as narrow as this crystal's is often half the real one, or less.", "By the formula's charges, its Tl has a partly filled s shell, so in the real crystal those ions may split into two valences, and have no moments. In our tests the lowest forms of BaBiO₃, SrBiO₃ and BiO₂ had two Bi sites and no moments."]}, "run_times": {"this_property": ["Our DFT code, r²SCAN+rVV10 single point with density of states (18 atoms, 80 k-points, 324-point k-mesh for the density of states, spin-polarised): 72 s on 16 vCPUs (AMD EPYC)."]}}